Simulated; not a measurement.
{"material": "amorphous SiO₂/largely crystalline HfO₂ with an oxide layer of 75% B and 25% Sn", "family": "dipole layers between amorphous silica and largely crystalline hafnia", "design": {"dopant": "Sn", "codopant": "B", "share": 75}, "added_cations_1e14_per_cm2": {"B": 5.44, "Sn": 1.81}, "method": "Learned potentials made this structure. NEP89 quenched the two films, and PET-MAD relaxed them, and then, with every mass set to 25 u, melted the middle of the stack at 5000 K, held it at 3200 K for 4.5 ps, cooled it to 1400 K in 9 ps and then to 100 K, and relaxed it. r²SCAN at 500 eV (PAW, Γ point, dipole correction) then relaxed it for up to 12 steps, towards 0.12 eV/Å. Atoms tagged 0 stayed where the potentials put them, and those tagged 2 moved as one body. The undoped stacks' and crystalline oxides' values were calculated beforehand in the DFT code, with the same PAW files. A threshold shift is the vacuum step of a blank, which is the same stack with a layer of HfO₂, less this stack's.", "check_against_measurements": "This method missed its check: for six elements, differences between mean shifts were 0.32 V off, where 0.25 was allowed and predicting no change gives 0.44. That supports a large change's direction, and not its size. The other quantities are unchecked. No measured shift was compared for B. No measured shift was compared for Sn.", "limits": "There is no silicon channel, gate metal or fixed charge, and the layer was put at the interface by hand. The potentials have no explicit long-range electrostatics. PET-MAD's energies favour large dipoles more than r²SCAN's do, so it probably exaggerates differences between layers. The slab's free faces can set its gap. The melt's height is fixed by an assumed volume for each oxide, which the added thickness mostly repeats.", "note": "This is one small glass. Its step scatters from glass to glass by 0.6 to 1.2 V, depending on the layer, so only the mean of many is a prediction. A state's shares are as the DFT code divides it among the atoms, and another division would give other shares.", "zero_of_the_shifts": "The blank only adds HfO₂ to HfO₂, which should shift nothing, yet its vacuum step lies 0.26 ± 0.05 V from that of the stack with no layer, for an unknown cause. So the zero of these shifts is unsure by about that much, and those from the blank were mostly more negative than the measured ones. This layer's mean shift is negative from the blank and positive from the stack with no layer, so the calculation doesn't show which way it moves a threshold.", "threshold_shift_of_all_cells_V": {"mean": -0.013, "standard_error": 0.08, "cells": 111, "mean_from_the_stack_with_no_layer": 0.24}, "r2SCAN": {"vacuum_step_hafnia_less_silica_eV": -1.265, "slab_gap_eV": 3.294, "highest_filled_state_shares": {"O": 0.95, "Si": 0.0, "Hf": 0.04, "Sn": 0.0, "B": 0.01}, "lowest_empty_state_shares": {"O": 0.57, "Si": 0.03, "Hf": 0.02, "Sn": 0.35, "B": 0.04}, "threshold_shift_V": 0.163, "largest_force_left_eV_per_angstrom": 0.793, "dopants": {"B": {"effective_coordination_number": 2.96, "oxygen_bond_angstrom": 1.372, "share_of_its_oxygens_on_Si": 0.35, "share_of_its_oxygens_on_Hf": 0.47}, "Sn": {"effective_coordination_number": 4.52, "oxygen_bond_angstrom": 2.008, "share_of_its_oxygens_on_Si": 0.5, "share_of_its_oxygens_on_Hf": 0.12}}, "Si_O_Si_bridges": 43, "oxygens_on_one_Si": 10, "O_O_bonds": 0}, "structure_from_the_learned_potentials": {"cell_angstrom": [10.5, 10.5, 29.0], "elements": "O Si O Si O O Si Si O Si O Si O O O O Si O O O O Si Si O O O Si O O O O O Si O O O O Si O O O O Si O O Si Si Si O O O Si O O Si O O O O O O Si Si O O O O O Si Si Si Si O O O O O Hf O Hf O Hf O O O O Hf O O O Hf O O O Hf Hf O O O O O Hf O O O Hf O O O O O Hf Hf Hf Hf Hf Hf O O Hf O O O O Hf Hf O Hf O O Hf O Hf O O O O Hf Hf Hf O O O O Sn O O O O O O B O B B B B O O O B O O O Sn", "tags": "110001111000001110101000011001101010100010010100000011001001111111111100121211121111221212211211111221221222122112122122212212122222111122121211111111111111111111111", "positions_angstrom": [[2.244, 10.269, 13.032], [6.789, 2.4, 11.315], [5.775, 4.204, 5.665], [0.482, 7.724, 6.309], [7.397, 4.171, 7.675], [2.669, 3.794, 10.117], [5.674, 10.311, 11.062], [6.982, 9.084, 13.606], [6.635, 3.79, 12.113], [7.151, 4.893, 6.228], [1.87, 5.605, 8.544], [2.647, 4.184, 8.554], [4.549, 8.046, 6.566], [10.038, 4.964, 7.54], [6.915, 2.681, 9.732], [7.763, 5.244, 9.982], [6.598, 6.364, 9.828], [0.224, 9.252, 5.764], [7.509, 7.714, 9.885], [6.677, 8.81, 7.679], [5.544, 1.381, 11.462], [1.114, 0.074, 6.217], [10.056, 5.0, 5.909], [2.691, 8.866, 8.47], [0.391, 0.531, 7.585], [1.67, 4.373, 12.7], [2.777, 3.66, 11.735], [0.072, 7.45, 7.884], [1.223, 1.496, 5.436], [10.253, 5.962, 10.063], [0.288, 1.43, 12.143], [8.544, 4.627, 5.404], [2.848, 9.258, 10.062], [0.797, 4.043, 5.428], [2.775, 2.077, 11.993], [3.434, 2.932, 5.72], [6.882, 10.211, 9.968], [5.918, 7.465, 7.198], [4.088, 4.281, 7.819], [10.306, 6.548, 5.426], [6.099, 8.45, 14.846], [8.363, 1.619, 7.77], [0.286, 5.98, 8.565], [9.643, 3.646, 11.041], [2.669, 10.062, 6.27], [9.109, 5.171, 10.894], [9.507, 0.617, 8.392], [7.537, 9.067, 9.025], [5.611, 6.534, 8.49], [2.092, 7.518, 6.257], [8.942, 9.605, 8.497], [4.738, 3.371, 6.623], [8.155, 1.69, 11.823], [9.836, 1.289, 9.808], [7.131, 2.637, 8.16], [1.788, 3.089, 7.682], [1.584, 6.949, 12.967], [5.706, 2.26, 7.393], [6.842, 6.506, 6.26], [5.638, 6.105, 11.093], [4.381, 9.716, 10.317], [9.613, 2.028, 11.218], [5.582, 5.011, 12.314], [3.152, 5.6, 14.669], [4.147, 4.321, 12.209], [5.839, 5.758, 13.709], [5.967, 9.54, 12.433], [1.895, 0.024, 10.465], [1.778, 0.808, 11.907], [1.785, 5.573, 13.828], [1.808, 2.898, 6.044], [3.081, 8.616, 6.904], [5.284, 7.722, 19.157], [2.014, 8.87, 23.592], [0.029, 3.065, 18.848], [5.514, 8.868, 23.587], [5.718, 5.248, 19.938], [0.191, 6.665, 19.268], [7.402, 7.871, 17.65], [3.764, 2.471, 23.154], [5.286, 2.279, 19.211], [3.8, 0.741, 19.363], [5.55, 10.384, 20.027], [3.865, 4.863, 18.168], [3.767, 3.94, 21.763], [7.266, 3.939, 21.772], [5.814, 3.946, 18.177], [2.022, 6.427, 23.536], [2.023, 7.533, 19.214], [0.263, 3.943, 21.775], [7.263, 2.466, 23.158], [9.456, 4.651, 16.494], [0.898, 2.941, 16.47], [9.013, 6.426, 23.543], [3.665, 6.487, 19.425], [0.484, 1.244, 19.492], [4.162, 10.279, 17.676], [8.938, 9.509, 15.994], [1.906, 5.086, 19.896], [2.017, 3.619, 23.583], [7.268, 1.214, 21.572], [8.419, 6.493, 16.46], [3.772, 6.469, 21.577], [0.256, 1.217, 21.577], [9.916, 7.397, 17.42], [5.516, 5.058, 22.06], [0.261, 9.189, 21.778], [7.267, 6.467, 21.581], [4.413, 7.49, 16.539], [3.762, 9.188, 21.771], [9.012, 3.618, 23.591], [9.395, 2.552, 17.104], [2.026, 3.908, 18.177], [3.765, 7.72, 23.164], [5.507, 8.818, 17.488], [0.264, 7.722, 23.171], [9.014, 5.059, 22.067], [2.0, 10.402, 19.974], [5.515, 1.175, 23.524], [7.264, 7.719, 23.168], [3.763, 1.214, 21.572], [8.987, 0.257, 19.918], [7.266, 9.186, 21.773], [5.515, 6.424, 23.537], [8.97, 9.374, 18.013], [0.262, 2.471, 23.162], [2.383, 2.137, 18.998], [5.515, 10.302, 22.054], [0.266, 6.469, 21.586], [9.012, 8.87, 23.596], [2.012, 10.306, 22.06], [5.511, 3.617, 23.584], [7.358, 6.627, 19.464], [8.484, 6.526, 14.555], [7.143, 5.442, 17.717], [8.999, 5.459, 19.875], [2.012, 1.179, 23.528], [9.012, 10.306, 22.061], [7.082, 1.146, 19.436], [2.017, 5.059, 22.061], [3.746, 7.97, 13.073], [9.01, 1.176, 23.535], [10.171, 0.628, 17.786], [7.145, 10.317, 17.949], [3.305, 10.389, 14.734], [0.592, 5.348, 14.924], [9.1, 8.011, 19.649], [7.947, 8.009, 12.839], [5.417, 3.218, 16.385], [2.464, 8.024, 11.043], [7.695, 2.723, 18.277], [8.443, 6.801, 13.23], [8.9, 5.882, 12.321], [2.599, 7.682, 12.379], [8.51, 0.095, 15.283], [1.915, 2.14, 16.03], [4.43, 2.466, 15.857], [1.755, 0.952, 15.485], [4.565, 1.508, 14.917], [0.994, 5.456, 17.353], [0.274, 5.109, 16.217], [8.725, 1.399, 15.676], [7.773, 10.382, 14.139], [3.13, 2.756, 16.391], [4.582, 7.003, 14.622]]}, "structure_after_r2SCAN": {"cell_angstrom": [10.5, 10.5, 29.0], "elements": "O Si O Si O O Si Si O Si O Si O O O O Si O O O O Si Si O O O Si O O O O O Si O O O O Si O O O O Si O O Si Si Si O O O Si O O Si O O O O O O Si Si O O O O O Si Si Si Si O O O O O Hf O Hf O Hf O O O O Hf O O O Hf O O O Hf Hf O O O O O Hf O O O Hf O O O O O Hf Hf Hf Hf Hf Hf O O Hf O O O O Hf Hf O Hf O O Hf O Hf O O O O Hf Hf Hf O O O O Sn O O O O O O B O B B B B O O O B O O O Sn", "tags": "110001111000001110101000011001101010100010010100000011001001111111111100121211121111221212211211111221221222122112122122212212122222111122121211111111111111111111111", "positions_angstrom": [[2.275, 10.146, 12.854], [6.832, 2.384, 11.325], [5.775, 4.204, 5.665], [0.482, 7.724, 6.309], [7.397, 4.171, 7.675], [2.679, 3.709, 10.072], [5.606, 10.342, 11.037], [6.674, 8.856, 13.535], [6.675, 3.781, 12.111], [7.151, 4.893, 6.228], [1.87, 5.605, 8.544], [2.647, 4.184, 8.554], [4.549, 8.046, 6.566], [10.038, 4.964, 7.54], [6.937, 2.644, 9.739], [7.754, 5.21, 9.946], [6.602, 6.344, 9.809], [0.224, 9.252, 5.764], [7.523, 7.685, 9.852], [6.677, 8.81, 7.679], [5.572, 1.389, 11.488], [1.114, 0.074, 6.217], [10.056, 5.0, 5.909], [2.691, 8.866, 8.47], [0.391, 0.531, 7.585], [1.656, 4.193, 12.56], [2.812, 3.511, 11.654], [0.072, 7.45, 7.884], [1.223, 1.496, 5.436], [10.26, 5.949, 10.061], [0.307, 1.4, 12.142], [8.544, 4.627, 5.404], [2.834, 9.269, 10.037], [0.797, 4.043, 5.428], [2.826, 1.931, 11.89], [3.434, 2.932, 5.72], [6.882, 10.142, 10.058], [5.918, 7.465, 7.198], [4.088, 4.281, 7.819], [10.306, 6.548, 5.426], [5.632, 8.436, 14.772], [8.363, 1.619, 7.77], [0.286, 5.98, 8.565], [9.644, 3.606, 10.99], [2.669, 10.062, 6.27], [9.108, 5.125, 10.833], [9.507, 0.617, 8.392], [7.537, 9.067, 9.025], [5.611, 6.534, 8.49], [2.092, 7.518, 6.257], [8.942, 9.605, 8.497], [4.738, 3.371, 6.623], [8.177, 1.668, 11.868], [9.821, 1.247, 9.826], [7.131, 2.637, 8.16], [1.788, 3.089, 7.682], [1.594, 6.754, 12.801], [5.706, 2.26, 7.393], [6.842, 6.506, 6.26], [5.633, 6.058, 11.074], [4.321, 9.878, 10.215], [9.62, 1.998, 11.224], [5.555, 4.94, 12.266], [3.061, 5.374, 14.584], [4.162, 4.185, 12.142], [5.715, 5.639, 13.695], [5.608, 9.52, 12.453], [1.768, -0.055, 10.375], [1.749, 0.731, 11.812], [1.745, 5.376, 13.67], [1.808, 2.898, 6.044], [3.081, 8.616, 6.904], [5.76, 6.91, 19.162], [2.401, 8.009, 23.21], [0.416, 2.292, 18.511], [5.901, 8.007, 23.205], [6.087, 4.392, 19.569], [0.533, 5.908, 18.972], [7.7, 7.171, 17.37], [4.152, 1.61, 22.772], [5.693, 1.517, 18.911], [4.142, 0.064, 19.025], [5.933, 9.515, 19.547], [4.253, 4.076, 17.747], [4.154, 3.079, 21.381], [7.653, 3.078, 21.39], [6.198, 3.179, 17.845], [2.41, 5.566, 23.154], [2.384, 6.737, 18.908], [0.651, 3.082, 21.393], [7.651, 1.605, 22.776], [9.748, 3.93, 16.21], [1.305, 2.075, 16.085], [9.401, 5.565, 23.161], [4.06, 5.723, 18.993], [0.863, 0.457, 19.12], [4.495, 9.626, 17.345], [9.163, 8.871, 15.612], [2.34, 4.269, 19.509], [2.405, 2.758, 23.201], [7.655, 0.353, 21.19], [8.681, 5.794, 16.201], [4.16, 5.608, 21.195], [0.644, 0.356, 21.195], [10.242, 6.691, 17.05], [5.904, 4.197, 21.678], [0.649, 8.328, 21.396], [7.654, 5.606, 21.199], [4.678, 6.843, 16.783], [4.15, 8.327, 21.389], [9.399, 2.757, 23.209], [9.807, 1.855, 16.787], [2.411, 3.17, 17.784], [4.153, 6.859, 22.782], [5.911, 8.3, 17.71], [0.651, 6.861, 22.789], [9.401, 4.198, 21.685], [2.383, 9.64, 19.591], [5.902, 0.314, 23.142], [7.651, 6.858, 22.786], [4.15, 0.353, 21.19], [9.378, -0.538, 19.523], [7.653, 8.325, 21.391], [5.903, 5.563, 23.155], [9.366, 8.642, 17.62], [0.65, 1.61, 22.78], [2.745, 1.38, 18.541], [5.902, 9.441, 21.672], [0.653, 5.608, 21.204], [9.399, 8.009, 23.214], [2.4, 9.445, 21.678], [5.899, 2.756, 23.202], [7.718, 5.852, 19.164], [8.224, 6.246, 14.42], [7.469, 4.705, 17.402], [9.395, 4.661, 19.494], [2.4, 0.318, 23.146], [9.4, 9.445, 21.679], [7.493, 0.434, 19.098], [2.404, 4.198, 21.679], [3.467, 7.971, 13.501], [9.397, 0.315, 23.152], [10.553, -0.132, 17.405], [7.545, 9.644, 17.592], [3.793, 9.879, 14.145], [0.535, 5.107, 14.715], [9.466, 7.235, 19.308], [7.405, 7.656, 12.719], [5.858, 2.509, 15.991], [2.663, 8.069, 11.152], [8.087, 1.987, 17.96], [8.188, 6.593, 13.128], [8.912, 5.844, 12.247], [2.529, 7.675, 12.445], [8.71, -0.491, 15.014], [2.386, 1.302, 15.76], [4.861, 1.797, 15.459], [2.421, -0.012, 15.473], [5.053, 0.838, 14.498], [1.323, 4.717, 17.021], [0.477, 4.55, 15.971], [9.104, 0.776, 15.336], [7.735, 9.939, 14.02], [3.552, 2.085, 15.922], [4.522, 6.634, 14.868]]}, "run_times": ["melt and quench of 2 cells with the learned potential PET-MAD, 64 runs (165 atoms): 3,891 to 7,274 s each on 4 vCPUs (AMD EPYC).", "r²SCAN relaxation, 127 runs (165 atoms): 132 to 909 s each on 16 vCPUs (AMD EPYC, Intel Xeon).", "HSE06 single point, 4 runs (165 atoms): 714 to 772 s each on 16 vCPUs (Intel Xeon)."]}